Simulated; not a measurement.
{"formula": "Sb2Se3", "space_group": "R-3m", "property": "band gap", "method": {"name": "HSE06, without phonons or spin–orbit coupling, but for the values that name the coupling", "program": "dft"}, "notes": ["The change that spin–orbit coupling makes to the gap is from HSE06 made self-consistent with it.", "The gap with the coupling is the one to compare with measurement.", "In our tests on 16 gaps under 4 eV, HSE06 with the coupling was 0.2 eV narrower than measured on average, and it can be 1 eV narrower in an ionic crystal."], "caution": "Some of these results are doubtful; see the notes after them.", "structure": {"cell": {"a": 4.03, "c": 28.992}, "sites": [["Sb", "6c", 0, 0, 0.3981], ["Se", "3a", 0, 0, 0], ["Se", "6c", 0, 0, 0.2153]], "relaxed_in": "r²SCAN+rVV10", "starting_structure": "a calculated one from the Open Quantum Materials Database"}, "values": {"band_gap_eV": 0.32, "gap_type": "direct", "valence_top_at": "Γ", "conduction_bottom_at": "Γ", "least_direct_gap_eV": 0.32, "band_gap_with_spin_orbit_eV": 0.19, "least_direct_gap_with_spin_orbit_eV": 0.19}, "measured": ["Measured on Sb2Se3 (orthorhombic, Pnma): band gap 1.2 eV (0 K, approximate).", "Measured on Sb2Se3 (Pnma): band gap 1.2 eV (300 K).", "Measured on Sb2Se3 (phase not stated): band gap 1.2 eV (direct, approximate).", "Measured on Sb2Se3 (orthorhombic, Pnma): smallest direct gap 1.17 eV (298 K).", "Measured on Sb2Se3 (Pnma): smallest direct gap 1.22 eV."], "ground_state": {"method": "r²SCAN+rVV10", "program": "dft", "energy_above_hull_meV_per_atom": 17, "band_gap_eV": 0.15, "band_gap_with_spin_orbit_eV": 0.0, "magnetic_order": "none"}, "notes_on_the_results": {"notes": ["In so narrow a gap the coupling may have inverted the bands, which this calculation doesn't check.", "The remaining notes are on the crystal's structure and ground state.", "The crystal lies 17 meV per atom above another structure of this formula, a measured one (COD 1537807) in space group Pnma, whose strongest bonds, judged by their lengths, form chains."], "on_the_method": {"known_error": "In our tests on 27 semiconductors to which it gave under 1 eV, HSE06 missed the measured gap by 0.2 eV on average."}}, "run_times": {"this_property": ["HSE06 single point with band energies, 3 runs (5 atoms, 121 k-points): from 12 s to 34 s (both of those: bands at 3 k-points) on 16 vCPUs, summing to 63 s.", "HSE06+SOC single point (5 atoms, 121 k-points): 58 s on 16 vCPUs (AMD EPYC).", "HSE06+SOC single point with band energies, 2 runs (5 atoms, 121 k-points, bands at 3 k-points): 1.9 to 2.0 min each on 16 vCPUs (AMD EPYC).", "Together these used 94 vCPU-minutes."]}}